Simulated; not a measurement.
{"formula": "BaTiO3", "space_group": "P2_1/m", "property": "Seebeck coefficient against doping and temperature", "of": {"carriers": "holes"}, "method": {"name": "Boltzmann equation at a constant relaxation time, on HSE06's bands with spin–orbit coupling, as our own script fitted them to its levels and r²SCAN's", "program": "The DFT code and BoltzTraP2 26.3.1", "known_error": "In our only tests with gaps over 1 eV in r²SCAN, on three oxides and TiCoSb, whose gaps reach 2.2 eV, it fell short of all 14 measured coefficients, typically by a third."}, "notes": ["BoltzTraP2 interpolated the bands from 223 k-points that symmetry leaves distinct, and misses further points near the edges by about 1 meV.", "Each mass is that of one parabolic band with as many holes and the same conductivity or Seebeck coefficient.", "While one sign of carrier conducts, the coefficient depends on how the relaxation time changes with energy, and not on its length. The second set of values has scattering in proportion to the density of states, which in doped crystals missed measurements by more, nearly always falling short, and sometimes had the wrong sign.", "Doping only moves the Fermi level in the static crystal's bands, which is crude at 10²¹ per cm³. Phonon drag and polarons are left out, and whether the crystal can be so doped or so heated isn't calculated.", "The remaining notes are on the crystal's structure and ground state.", "The crystal lies 74 meV per atom above another structure of this formula, a measured one (COD 9016624) in space group R3m.", "In a wide-gap oxide of Ti, V, Nb, Ta, Mo or W, the gap in r²SCAN is typically 0 to 15% below the measured edge of absorption, by our tests."], "caution": "Some of these results are doubtful; see the notes after them.", "structure": {"cell": {"a": 5.666, "b": 5.338, "c": 6.727, "beta": 109.06}, "sites": [["Ba", "2e", 0.0494, 0.25, 0.252], ["Ti", "2e", 0.4199, 0.25, 0.9082], ["O", "2e", 0.183, 0.25, 0.6616], ["O", "4f", 0.3151, 0.5022, 0.0636]], "relaxed_in": "r²SCAN", "starting_structure": "a calculated one from the Alexandria database"}, "values": {"net_doping_per_cm3": [1e+18, 1e+19, 1e+20, 1e+21], "seebeck_coefficient_microvolt_per_K": {"300 K": [650, 452, 257, 96], "600 K": [743, 545, 348, 165], "900 K": [802, 603, 406, 215]}, "seebeck_coefficient_with_scattering_by_density_of_states_microvolt_per_K": {"300 K": [606, 408, 213, 38], "600 K": [680, 482, 285, 96], "900 K": [734, 536, 338, 145]}, "seebeck_coefficient_by_axis_microvolt_per_K": {"best conducting": {"300 K": [655, 457, 262, 102], "600 K": [748, 550, 353, 168], "900 K": [803, 604, 407, 215]}, "second": {"300 K": [639, 441, 244, 75], "600 K": [720, 522, 324, 140], "900 K": [777, 579, 381, 192]}, "third": {"300 K": [626, 428, 237, 104], "600 K": [779, 581, 388, 225], "900 K": [873, 675, 478, 292]}}, "conductivity_over_relaxation_time_1e18_per_ohm_m_s": {"300 K": [0.014, 0.14, 1.4, 12], "600 K": [0.011, 0.11, 1.1, 9.2], "900 K": [0.0078, 0.078, 0.77, 7.0]}, "conductivity_over_relaxation_time_by_axis_1e18_per_ohm_m_s": {"best conducting": {"300 K": [0.03, 0.3, 2.9, 27], "600 K": [0.024, 0.24, 2.3, 21], "900 K": [0.018, 0.18, 1.7, 16]}, "second": {"300 K": [0.011, 0.11, 1.1, 7.8], "600 K": [0.0072, 0.072, 0.7, 5.6], "900 K": [0.0047, 0.047, 0.46, 3.9]}, "third": {"300 K": [0.0018, 0.017, 0.16, 1.3], "600 K": [0.0013, 0.013, 0.13, 1.2], "900 K": [0.0013, 0.013, 0.13, 1.3]}}, "fermi_level_below_the_valence_band_top_eV": {"300 K": [-0.14, -0.08, -0.01, 0.09], "600 K": [-0.33, -0.21, -0.09, 0.05], "900 K": [-0.56, -0.38, -0.2, -0.01]}, "conductivity_mass_in_electron_masses": {"300 K": [2.0, 2.0, 2.0, 2.4], "600 K": [2.6, 2.6, 2.7, 3.1], "900 K": [3.6, 3.6, 3.6, 4.0]}, "seebeck_mass_in_electron_masses": {"300 K": [3.4, 3.4, 3.3, 3.4], "600 K": [3.5, 3.5, 3.5, 3.5], "900 K": [3.6, 3.6, 3.6, 3.7]}, "highest_power_factor_over_relaxation_time_1e10_W_per_m_K2_s": {"300 K": 12, "600 K": 25, "900 K": 32}, "doping_at_that_power_factor_per_cm3": {"300 K": 4e+20, "600 K": 1e+21, "900 K": 1e+21}, "seebeck_coefficient_at_that_power_factor_microvolt_per_K": {"300 K": 143, "600 K": 168, "900 K": 215}, "gap_of_these_bands_eV": 5.27}, "ground_state": {"method": "r²SCAN", "program": "dft", "energy_above_hull_meV_per_atom": 74, "magnetic_order": "none"}, "notes_on_the_results": {"notes": ["The bands are r²SCAN's, corrected by a fit to HSE06's own levels at 76 k-points. Near the edges the fit misses a point that is left out of it by about 10 meV, on average.", "The bands have a gap of 5.27 eV, against a gap of 4.20 eV in r²SCAN with spin–orbit coupling.", "Within 0.3 eV of their top, the valence bands have maxima at the zone-boundary point k = (0.5, 0, 0) (one valley), at the zone-boundary point k = (0.5, 0, −0.5) (one valley, 0.07 eV lower) and at the zone-boundary point k = (0.5, 0, −0.5) (one valley, 0.26 eV lower). Here k is in the reciprocal axes of the conventional cell. Valleys with a barrier of under 15 meV between them count as one.", "The values without an axis are for grains of all orientations side by side. In so low a symmetry the axes are the conductivity's principal ones, which are found anew at each doping and temperature. It can conduct under 5% as well along the third as it does at best, so the coefficient there is of little use.", "The highest power factor is sought among the dopings of 10¹⁷ to 10²¹ per cm³ that give the coefficient the carriers' own sign, and leave the Fermi level within 0.5 eV of the gap. At 900 K it is still rising at one of those limits."]}, "run_times": {"this_property": ["r²SCAN+SOC single point with band energies, 5 runs (10 atoms, 60 k-points): from 8 s (bands at 4 k-points) to 49 s (bands at 148 k-points) on 16 vCPUs, summing to 1.7 min.", "Gaussian-process model of a hybrid's correction to the bands, 4 runs: 1 to 3 s each on 4 vCPUs (AMD EPYC), summing to 8 s.", "HSE06+SOC single point with band energies, 3 runs (10 atoms, 24 k-points, light settings): from 73 s (bands at 20 k-points) to 3.1 min (bands at 25 k-points) on 16 vCPUs, summing to 6.3 min.", "BoltzTraP2, band interpolation and Boltzmann transport (10 atoms, 11 bands, 223 irreducible k-points): 10 s on 4 vCPUs (AMD EPYC).", "BoltzTraP2, band interpolation and search for valleys (10 atoms, 11 bands, 223 irreducible k-points): 5 s on 4 vCPUs (AMD EPYC).", "Together these used 2.2 vCPU-hours."]}}